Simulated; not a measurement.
{"formula": "Co3Si2O5(OH)4", "space_group": "P31m", "property": "altermagnetism and spin splitting", "method": {"name": "r²SCAN+U+rVV10 (U = 2.3 eV on Co)", "program": "dft", "known_error": "Its classing of a given order agreed with a second analysis for all 137 antiferromagnets in our tests, so it is as sure as the calculated order and structure."}, "notes": ["These values belong to the calculated collinear order, which may well not be the real one, and another order would have others.", "The remaining notes are on the crystal's structure and ground state.", "In our tests on oxides, the gap in r²SCAN with a U missed measured ones by 0.5 eV on average, and was about as often too wide as too narrow.", "r²SCAN+U+rVV10 can choose the wrong magnetic order, or give one to a crystal that really has none."], "values": {"is_altermagnet": false, "largest_spin_moment_within_a_sphere_μB": 2.6}, "structure": {"cell": {"a": 5.318, "c": 7.288}, "sites": [["Co", "3c", 0.3339, 0, 0], ["H", "1a", 0, 0, 0.2835], ["H", "3c", 0.656, 0, 0.7274], ["Si", "2b", "1/3", "2/3", 0.3844], ["O", "1a", 0, 0, 0.1515], ["O", "2b", "1/3", "2/3", 0.1657], ["O", "3c", 0.511, 0, 0.4666], ["O", "3c", 0.6632, 0, 0.8595]], "relaxed_in": "r²SCAN+U+rVV10 (U = 2.3 eV on Co)", "starting_structure": "a calculated one from the Open Quantum Materials Database"}, "ground_state": {"method": "r²SCAN+U+rVV10", "program": "dft", "energy_above_hull_meV_per_atom": 0, "magnetic_order": "antiferromagnetic"}, "notes_on_the_results": {"notes": ["In the calculated order, spins are opposed in 4/9 of the Co–Co pairs at 3.07 Å. The real crystal's pattern can be another.", "It isn't an altermagnet, since a translation takes one spin's atoms to the other's, which makes the two spins' bands the same at every k-point. None of the orders that were searched is one."]}}